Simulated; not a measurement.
{"formula": "BaMgPdAu", "space_group": "R3m", "property": "electric field gradients and quadrupole couplings", "method": {"name": "r²SCAN", "program": "our DFT code", "known_error": "These runs use's own PAW data, which differ from the ground state's."}, "notes": ["The gradients are for atoms at rest. Vzz is the tensor's principal value of largest size. A coupling is the size of eQVzz/h, for the isotope's tabulated quadrupole moment Q (Stone, IAEA, INDC(NDS)-0833, 2021).", "Spin–orbit coupling is left out, which can move the gradients at and beside Au. In our tests it moved some heavy elements' by next to nothing, and Bi's in Bi₂Se₃ by over half."], "caution": "Some of these results are doubtful; see the notes after them.", "structure": {"cell": {"a": 4.632, "c": 16.822}, "sites": [["Ba", "3a", 0, 0, 0], ["Mg", "3a", 0, 0, 0.496], ["Pd", "3a", 0, 0, 0.802], ["Au", "3a", 0, 0, 0.2007]], "relaxed_in": "r²SCAN", "starting_structure": "a calculated one from the Alexandria database"}, "values": {"sites": {"Ba": {"Vzz_1e21_V_per_m2": -9.59, "asymmetry": 0.0, "isotope": "137Ba", "quadrupole_coupling_size_MHz": 54.7, "highest_NQR_line_MHz": 27.4}, "Mg": {"Vzz_1e21_V_per_m2": 2.64, "asymmetry": 0.0, "isotope": "25Mg", "quadrupole_coupling_size_MHz": 12.7, "highest_NQR_line_MHz": 3.81}, "Pd": {"Vzz_1e21_V_per_m2": 4.52, "asymmetry": 0.0, "isotope": "105Pd", "quadrupole_coupling_size_MHz": 72.1, "highest_NQR_line_MHz": 21.6}, "Au": {"Vzz_1e21_V_per_m2": 20.7, "asymmetry": 0.0, "Vzz_axis": "along c", "isotope": "197Au", "quadrupole_coupling_size_MHz": 273, "highest_NQR_line_MHz": 137}}}, "ground_state": {"method": "r²SCAN", "program": "our DFT code", "energy_above_hull_meV_per_atom": 82, "magnetic_order": "none"}, "notes_on_the_results": {"notes": ["By Löwdin's projections in our DFT code, Au's d orbitals hold 9.77 electrons, and dxy + dx²−y² − (dxz + dyz)/2 − dz² is 0.00, with z along the axis of Vzz. These counts move charge from anions to cations, so they compare only between sites with like neighbours, and to about 0.03 electron. A positive imbalance makes Vzz more positive, but uneven p orbitals, which aren't counted, often outweigh it.", "The gradient at Pd is what is left of large parts that cancel. In our repeats of gradients over 0.3 × 10²¹ V/m² that passed our other checks, our DFT code's and VASP's sizes differed by over a quarter at 3 of 36 sites of Pd.", "The gradient at Au is less sure than the known error says. Those of linear gold(I) were 11 to 38% too small, and those of square-planar gold(III) up to 1.9 mm/s off, most of all where the measured one is near zero.", "At Ba, Mg and Pd, a coarser mesh of k-points may change the gradient by up to a quarter, or by 0.04 × 10²¹ V/m² where it is small."]}, "run_times": {"this_property": ["Our DFT code, r²SCAN single point with electric field gradients (4 atoms, 12,348 k-points): 7.3 min on 4 vCPUs (Intel Xeon).", "Our DFT code, r²SCAN single point with electric field gradients on a coarser k-mesh as a check (4 atoms, 4,500 k-points): 95 s on 4 vCPUs (Intel Xeon).", "Our DFT code, r²SCAN single point (4 atoms, 2,646 k-points): 62 s on 4 vCPUs (AMD EPYC).", "Together these used 40 vCPU-minutes."]}}